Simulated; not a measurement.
{"series": "on several surfaces: first GaCl₃ monomer binds at X–H and loses Cl as HCl; and in this step NH₃ replaces the grafted group's Cl with NH₂, releasing HCl", "what_changes": "the surface", "about": "These values are gathered from the members' own records, and the series may have further members that aren't given here. A pair of members is compared in the methods that have both. The methods disagree on it if two put it in opposite orders, each by more than any stated margin, and it's otherwise too close to tell if one is within that margin. Signs are counted likewise. A percentage is null where the mean size is within the margin. Agreement between methods doesn't show that they're right.", "quantities": [{"quantity": "the barrier from the lowest earlier minimum on the surface to the saddle, in eV", "methods_and_checks": ["Plane-wave PAW DFT on slabs in VASP 6.6.1, with no zero-point terms. A learned potential proposed the structures, r²SCAN+rVV10 converged them, and any other method is a single point on those. This sort of step missed our check against measurements. Against 4 measured apparent activation energies, of silanes with silica's OH and of water with Al–CH₃, with zero-point terms added, r²SCAN+rVV10 was off by 0.27 eV on average (31% of their mean size), and too low in 2. On the same structures the error was 0.26 eV (30%) in HSE06-D3(BJ), 0.28 eV (33%) in rev-vdW-DF2, 0.48 eV (56%) in RPBE. Of 5 differences over 0.3 eV between those cases, r²SCAN+rVV10 had the right sign in 3, and was off by 0.45 eV (55%) on average. One reference was measured in supercritical CO₂, and one is our slope through two measured rates. No barrier of a metal precursor, or on a nitride, was checked. As a rough test of energies, one molecule's ligand exchanges in r²SCAN+rVV10 released this share of a whole cycle's measured heat, which includes the film's condensation: 72% for Al₂O₃. These checks, and any counts of repeated searches, are from calculations in our DFT code, another code. On our DFT code's structures for 81 cases, VASP's barriers and energies differed from that code's by a mean 0.016 eV in r²SCAN+rVV10 (1.4% of their mean size), by 0.009 eV or less in HSE06-D3(BJ) and RPBE (under 1%), and by 0.031 eV in rev-vdW-DF2 (3%). In the 38 quickest of 64 cases that were repeated whole, r²SCAN+rVV10's values differed by a median 0.013 eV (1%). But three of those searches ended with another path or site, and had values up to fourfold, or 1.5 eV, apart. RPBE has no dispersion term, so can put a state that dispersion binds, as it does a large adsorbed molecule, far too high. The methods' agreement is therefore also counted without it."], "members": [{"member": "GaN(10-10), with one NH₂ on each top Ga and one H on each top N", "note": "Its own record lists a doubt.", "r²SCAN+rVV10": 0.72, "HSE06-D3(BJ)": 0.81, "rev-vdW-DF2": 0.71, "RPBE": 0.8}, {"member": "α-cristobalite SiO₂(101) with 4.9 single silanols per nm²", "note": "Its own record lists a doubt. Its saddle is very loose, or another motion's.", "r²SCAN+rVV10": 2.05, "HSE06-D3(BJ)": 2.07, "rev-vdW-DF2": 1.95, "RPBE": 1.97}], "agreement": {"margin": 0.03, "all methods but RPBE": {"on_each_member's_sign": {"agree": 2, "disagree": 0}, "on_each_pair's_order": {"agree": 1, "disagree": 0}}, "all methods": {"on_each_member's_sign": {"agree": 2, "disagree": 0}, "on_each_pair's_order": {"agree": 1, "disagree": 0}}, "HSE06-D3(BJ) against r²SCAN+rVV10": {"on_each_member's_sign": {"agree": 2, "disagree": 0}, "on_each_pair's_order": {"agree": 1, "disagree": 0}, "mean_difference": 0.055, "mean_absolute_difference_as_percent_of_the_mean_size": 4.0, "mean_absolute_difference_in_changes_between_members_as_percent_of_their_mean_size": 5.3}, "rev-vdW-DF2 against r²SCAN+rVV10": {"on_each_member's_sign": {"agree": 2, "disagree": 0}, "on_each_pair's_order": {"agree": 1, "disagree": 0}, "mean_difference": -0.055, "mean_absolute_difference_as_percent_of_the_mean_size": 4.0, "mean_absolute_difference_in_changes_between_members_as_percent_of_their_mean_size": 6.8}, "RPBE against r²SCAN+rVV10": {"on_each_member's_sign": {"agree": 2, "disagree": 0}, "on_each_pair's_order": {"agree": 1, "disagree": 0}, "mean_difference": 0.0, "mean_absolute_difference_as_percent_of_the_mean_size": 5.8, "mean_absolute_difference_in_changes_between_members_as_percent_of_their_mean_size": 12.0}}}, {"quantity": "the largest rise on the whole way from the reactants to the products, any desorption included, in eV", "methods_and_checks": ["Plane-wave PAW DFT on slabs in VASP 6.6.1, with no zero-point terms. A learned potential proposed the structures, r²SCAN+rVV10 converged them, and any other method is a single point on those. This sort of step missed our check against measurements. Against 4 measured apparent activation energies, of silanes with silica's OH and of water with Al–CH₃, with zero-point terms added, r²SCAN+rVV10 was off by 0.27 eV on average (31% of their mean size), and too low in 2. On the same structures the error was 0.26 eV (30%) in HSE06-D3(BJ), 0.28 eV (33%) in rev-vdW-DF2, 0.48 eV (56%) in RPBE. Of 5 differences over 0.3 eV between those cases, r²SCAN+rVV10 had the right sign in 3, and was off by 0.45 eV (55%) on average. One reference was measured in supercritical CO₂, and one is our slope through two measured rates. No barrier of a metal precursor, or on a nitride, was checked. As a rough test of energies, one molecule's ligand exchanges in r²SCAN+rVV10 released this share of a whole cycle's measured heat, which includes the film's condensation: 72% for Al₂O₃. These checks, and any counts of repeated searches, are from calculations in our DFT code, another code. On our DFT code's structures for 81 cases, VASP's barriers and energies differed from that code's by a mean 0.016 eV in r²SCAN+rVV10 (1.4% of their mean size), by 0.009 eV or less in HSE06-D3(BJ) and RPBE (under 1%), and by 0.031 eV in rev-vdW-DF2 (3%). In the 38 quickest of 64 cases that were repeated whole, r²SCAN+rVV10's values differed by a median 0.013 eV (1%). But three of those searches ended with another path or site, and had values up to fourfold, or 1.5 eV, apart. RPBE has no dispersion term, so can put a state that dispersion binds, as it does a large adsorbed molecule, far too high. The methods' agreement is therefore also counted without it."], "members": [{"member": "GaN(10-10), with one NH₂ on each top Ga and one H on each top N", "note": "Its own record lists a doubt.", "r²SCAN+rVV10": 1.6, "HSE06-D3(BJ)": 1.62, "rev-vdW-DF2": 1.49, "RPBE": 1.08}, {"member": "α-cristobalite SiO₂(101) with 4.9 single silanols per nm²", "note": "Its own record lists a doubt. Its saddle is very loose, or another motion's.", "r²SCAN+rVV10": 2.05, "HSE06-D3(BJ)": 2.07, "rev-vdW-DF2": 1.95, "RPBE": 1.97}], "agreement": {"margin": 0.03, "all methods but RPBE": {"on_each_member's_sign": {"agree": 2, "disagree": 0}, "on_each_pair's_order": {"agree": 1, "disagree": 0}}, "all methods": {"on_each_member's_sign": {"agree": 2, "disagree": 0}, "on_each_pair's_order": {"agree": 1, "disagree": 0}}, "HSE06-D3(BJ) against r²SCAN+rVV10": {"on_each_member's_sign": {"agree": 2, "disagree": 0}, "on_each_pair's_order": {"agree": 1, "disagree": 0}, "mean_difference": 0.02, "mean_absolute_difference_as_percent_of_the_mean_size": 1.1, "mean_absolute_difference_in_changes_between_members_as_percent_of_their_mean_size": 0.0}, "rev-vdW-DF2 against r²SCAN+rVV10": {"on_each_member's_sign": {"agree": 2, "disagree": 0}, "on_each_pair's_order": {"agree": 1, "disagree": 0}, "mean_difference": -0.105, "mean_absolute_difference_as_percent_of_the_mean_size": 5.8, "mean_absolute_difference_in_changes_between_members_as_percent_of_their_mean_size": 2.2}, "RPBE against r²SCAN+rVV10": {"on_each_member's_sign": {"agree": 2, "disagree": 0}, "on_each_pair's_order": {"agree": 1, "disagree": 0}, "mean_difference": -0.3, "mean_absolute_difference_as_percent_of_the_mean_size": 16.4, "mean_absolute_difference_in_changes_between_members_as_percent_of_their_mean_size": 97.8}}}, {"quantity": "the saddle's energy from the gas, in eV", "methods_and_checks": ["Plane-wave PAW DFT on slabs in VASP 6.6.1, with no zero-point terms. A learned potential proposed the structures, r²SCAN+rVV10 converged them, and any other method is a single point on those. This sort of step missed our check against measurements. Against 4 measured apparent activation energies, of silanes with silica's OH and of water with Al–CH₃, with zero-point terms added, r²SCAN+rVV10 was off by 0.27 eV on average (31% of their mean size), and too low in 2. On the same structures the error was 0.26 eV (30%) in HSE06-D3(BJ), 0.28 eV (33%) in rev-vdW-DF2, 0.48 eV (56%) in RPBE. Of 5 differences over 0.3 eV between those cases, r²SCAN+rVV10 had the right sign in 3, and was off by 0.45 eV (55%) on average. One reference was measured in supercritical CO₂, and one is our slope through two measured rates. No barrier of a metal precursor, or on a nitride, was checked. As a rough test of energies, one molecule's ligand exchanges in r²SCAN+rVV10 released this share of a whole cycle's measured heat, which includes the film's condensation: 72% for Al₂O₃. These checks, and any counts of repeated searches, are from calculations in our DFT code, another code. On our DFT code's structures for 81 cases, VASP's barriers and energies differed from that code's by a mean 0.016 eV in r²SCAN+rVV10 (1.4% of their mean size), by 0.009 eV or less in HSE06-D3(BJ) and RPBE (under 1%), and by 0.031 eV in rev-vdW-DF2 (3%). In the 38 quickest of 64 cases that were repeated whole, r²SCAN+rVV10's values differed by a median 0.013 eV (1%). But three of those searches ended with another path or site, and had values up to fourfold, or 1.5 eV, apart. RPBE has no dispersion term, so can put a state that dispersion binds, as it does a large adsorbed molecule, far too high. The methods' agreement is therefore also counted without it."], "members": [{"member": "GaN(10-10), with one NH₂ on each top Ga and one H on each top N", "note": "Its own record lists a doubt.", "r²SCAN+rVV10": 0.24, "HSE06-D3(BJ)": 0.34, "rev-vdW-DF2": 0.28, "RPBE": 0.74}, {"member": "α-cristobalite SiO₂(101) with 4.9 single silanols per nm²", "note": "Its own record lists a doubt. Its saddle is very loose, or another motion's.", "r²SCAN+rVV10": 0.8, "HSE06-D3(BJ)": 0.78, "rev-vdW-DF2": 0.77, "RPBE": 0.95}], "agreement": {"margin": 0.03, "all methods but RPBE": {"on_each_member's_sign": {"agree": 2, "disagree": 0}, "on_each_pair's_order": {"agree": 1, "disagree": 0}}, "all methods": {"on_each_member's_sign": {"agree": 2, "disagree": 0}, "on_each_pair's_order": {"agree": 1, "disagree": 0}}, "HSE06-D3(BJ) against r²SCAN+rVV10": {"on_each_member's_sign": {"agree": 2, "disagree": 0}, "on_each_pair's_order": {"agree": 1, "disagree": 0}, "mean_difference": 0.04, "mean_absolute_difference_as_percent_of_the_mean_size": 11.5, "mean_absolute_difference_in_changes_between_members_as_percent_of_their_mean_size": 21.4}, "rev-vdW-DF2 against r²SCAN+rVV10": {"on_each_member's_sign": {"agree": 2, "disagree": 0}, "on_each_pair's_order": {"agree": 1, "disagree": 0}, "mean_difference": 0.005, "mean_absolute_difference_as_percent_of_the_mean_size": 6.7, "mean_absolute_difference_in_changes_between_members_as_percent_of_their_mean_size": 12.5}, "RPBE against r²SCAN+rVV10": {"on_each_member's_sign": {"agree": 2, "disagree": 0}, "on_each_pair's_order": {"agree": 1, "disagree": 0}, "mean_difference": 0.325, "mean_absolute_difference_as_percent_of_the_mean_size": 62.5, "mean_absolute_difference_in_changes_between_members_as_percent_of_their_mean_size": 62.5}}}, {"quantity": "the adsorption energy, in eV", "methods_and_checks": ["Plane-wave PAW DFT on slabs in VASP 6.6.1, with no zero-point terms. A learned potential proposed the structures, r²SCAN+rVV10 converged them, and any other method is a single point on those. This sort of step missed our check against measurements. Against 4 measured apparent activation energies, of silanes with silica's OH and of water with Al–CH₃, with zero-point terms added, r²SCAN+rVV10 was off by 0.27 eV on average (31% of their mean size), and too low in 2. On the same structures the error was 0.26 eV (30%) in HSE06-D3(BJ), 0.28 eV (33%) in rev-vdW-DF2, 0.48 eV (56%) in RPBE. Of 5 differences over 0.3 eV between those cases, r²SCAN+rVV10 had the right sign in 3, and was off by 0.45 eV (55%) on average. One reference was measured in supercritical CO₂, and one is our slope through two measured rates. No barrier of a metal precursor, or on a nitride, was checked. As a rough test of energies, one molecule's ligand exchanges in r²SCAN+rVV10 released this share of a whole cycle's measured heat, which includes the film's condensation: 72% for Al₂O₃. These checks, and any counts of repeated searches, are from calculations in our DFT code, another code. On our DFT code's structures for 81 cases, VASP's barriers and energies differed from that code's by a mean 0.016 eV in r²SCAN+rVV10 (1.4% of their mean size), by 0.009 eV or less in HSE06-D3(BJ) and RPBE (under 1%), and by 0.031 eV in rev-vdW-DF2 (3%). In the 38 quickest of 64 cases that were repeated whole, r²SCAN+rVV10's values differed by a median 0.013 eV (1%). But three of those searches ended with another path or site, and had values up to fourfold, or 1.5 eV, apart. RPBE has no dispersion term, so can put a state that dispersion binds, as it does a large adsorbed molecule, far too high. The methods' agreement is therefore also counted without it."], "members": [{"member": "GaN(10-10), with one NH₂ on each top Ga and one H on each top N", "note": "Its own record lists a doubt.", "r²SCAN+rVV10": -0.48, "HSE06-D3(BJ)": -0.48, "rev-vdW-DF2": -0.43, "RPBE": -0.06}, {"member": "α-cristobalite SiO₂(101) with 4.9 single silanols per nm²", "note": "Its own record lists a doubt. In its adsorbed state a bond of the surface's own has already changed.", "r²SCAN+rVV10": -1.25, "HSE06-D3(BJ)": -1.3, "rev-vdW-DF2": -1.18, "RPBE": -1.03}], "agreement": {"margin": 0.03, "all methods but RPBE": {"on_each_member's_sign": {"agree": 2, "disagree": 0}, "on_each_pair's_order": {"agree": 1, "disagree": 0}}, "all methods": {"on_each_member's_sign": {"agree": 2, "disagree": 0}, "on_each_pair's_order": {"agree": 1, "disagree": 0}}, "HSE06-D3(BJ) against r²SCAN+rVV10": {"on_each_member's_sign": {"agree": 2, "disagree": 0}, "on_each_pair's_order": {"agree": 1, "disagree": 0}, "mean_difference": -0.025, "mean_absolute_difference_as_percent_of_the_mean_size": 2.9, "mean_absolute_difference_in_changes_between_members_as_percent_of_their_mean_size": 6.5}, "rev-vdW-DF2 against r²SCAN+rVV10": {"on_each_member's_sign": {"agree": 2, "disagree": 0}, "on_each_pair's_order": {"agree": 1, "disagree": 0}, "mean_difference": 0.06, "mean_absolute_difference_as_percent_of_the_mean_size": 6.9, "mean_absolute_difference_in_changes_between_members_as_percent_of_their_mean_size": 2.6}, "RPBE against r²SCAN+rVV10": {"on_each_member's_sign": {"agree": 2, "disagree": 0}, "on_each_pair's_order": {"agree": 1, "disagree": 0}, "mean_difference": 0.32, "mean_absolute_difference_as_percent_of_the_mean_size": 37.0, "mean_absolute_difference_in_changes_between_members_as_percent_of_their_mean_size": 26.0}}}, {"quantity": "the reaction energy, in eV", "methods_and_checks": ["Plane-wave PAW DFT on slabs in VASP 6.6.1, with no zero-point terms. A learned potential proposed the structures, r²SCAN+rVV10 converged them, and any other method is a single point on those. This sort of step missed our check against measurements. Against 4 measured apparent activation energies, of silanes with silica's OH and of water with Al–CH₃, with zero-point terms added, r²SCAN+rVV10 was off by 0.27 eV on average (31% of their mean size), and too low in 2. On the same structures the error was 0.26 eV (30%) in HSE06-D3(BJ), 0.28 eV (33%) in rev-vdW-DF2, 0.48 eV (56%) in RPBE. Of 5 differences over 0.3 eV between those cases, r²SCAN+rVV10 had the right sign in 3, and was off by 0.45 eV (55%) on average. One reference was measured in supercritical CO₂, and one is our slope through two measured rates. No barrier of a metal precursor, or on a nitride, was checked. As a rough test of energies, one molecule's ligand exchanges in r²SCAN+rVV10 released this share of a whole cycle's measured heat, which includes the film's condensation: 72% for Al₂O₃. These checks, and any counts of repeated searches, are from calculations in our DFT code, another code. On our DFT code's structures for 81 cases, VASP's barriers and energies differed from that code's by a mean 0.016 eV in r²SCAN+rVV10 (1.4% of their mean size), by 0.009 eV or less in HSE06-D3(BJ) and RPBE (under 1%), and by 0.031 eV in rev-vdW-DF2 (3%). In the 38 quickest of 64 cases that were repeated whole, r²SCAN+rVV10's values differed by a median 0.013 eV (1%). But three of those searches ended with another path or site, and had values up to fourfold, or 1.5 eV, apart. RPBE has no dispersion term, so can put a state that dispersion binds, as it does a large adsorbed molecule, far too high. The methods' agreement is therefore also counted without it."], "members": [{"member": "GaN(10-10), with one NH₂ on each top Ga and one H on each top N", "note": "Its own record lists a doubt.", "r²SCAN+rVV10": 0.99, "HSE06-D3(BJ)": 1.02, "rev-vdW-DF2": 0.95, "RPBE": 0.97}, {"member": "α-cristobalite SiO₂(101) with 4.9 single silanols per nm²", "note": "Its own record lists a doubt.", "r²SCAN+rVV10": 0.69, "HSE06-D3(BJ)": 0.71, "rev-vdW-DF2": 0.62, "RPBE": 0.69}], "agreement": {"margin": 0.03, "all methods but RPBE": {"on_each_member's_sign": {"agree": 2, "disagree": 0}, "on_each_pair's_order": {"agree": 1, "disagree": 0}}, "all methods": {"on_each_member's_sign": {"agree": 2, "disagree": 0}, "on_each_pair's_order": {"agree": 1, "disagree": 0}}, "HSE06-D3(BJ) against r²SCAN+rVV10": {"on_each_member's_sign": {"agree": 2, "disagree": 0}, "on_each_pair's_order": {"agree": 1, "disagree": 0}, "mean_difference": 0.025, "mean_absolute_difference_as_percent_of_the_mean_size": 3.0, "mean_absolute_difference_in_changes_between_members_as_percent_of_their_mean_size": 3.3}, "rev-vdW-DF2 against r²SCAN+rVV10": {"on_each_member's_sign": {"agree": 2, "disagree": 0}, "on_each_pair's_order": {"agree": 1, "disagree": 0}, "mean_difference": -0.055, "mean_absolute_difference_as_percent_of_the_mean_size": 6.5, "mean_absolute_difference_in_changes_between_members_as_percent_of_their_mean_size": 10.0}, "RPBE against r²SCAN+rVV10": {"on_each_member's_sign": {"agree": 2, "disagree": 0}, "on_each_pair's_order": {"agree": 1, "disagree": 0}, "mean_difference": -0.01, "mean_absolute_difference_as_percent_of_the_mean_size": 1.2, "mean_absolute_difference_in_changes_between_members_as_percent_of_their_mean_size": 6.7}}}]}